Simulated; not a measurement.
{"formula": "CrMnPtGa", "space_group": "F-43m", "property": "magnetic moments under pressure", "method": {"name": "r²SCAN, from cells of slightly less and more volume with the shape and atoms relaxed, at 0 K", "program": "dft", "known_error": "In our tests of r²SCAN on three strongly magnetic metals, the net moment's fall with pressure was within 12% of the measured one in two of them, but three times too small in YFe₂, and in 29 crystals whose d ln m/d ln V was 1 or more, another meta-GGA found no magnetic order in half, and typically differed by a factor of two in the rest."}, "notes": ["r²SCAN can give V, Cr or Mn moments that are too large, or that the real metal lacks, and may then make it far too soft. In one test, on ten metals in which a third or more of the atoms were of those elements and had at least 1 μB, three bulk moduli were 24 to 43% below the measured ones, and the rest within 18%.", "The values leave out spin–orbit coupling.", "The remaining notes are on the crystal's structure and ground state.", "r²SCAN puts the magnetic metals Cr, Fe and Co too low in energy beside many of their compounds, so one that has been made can seem unstable, most of all where that element is among its competing phases.", "r²SCAN can give a metal moments that are too large, or that the real one lacks, and can choose the wrong order."], "caution": "Some of these results are doubtful; see the notes after them.", "structure": {"cell": {"a": 6.132}, "sites": [["Cr", "4a", 0, 0, 0], ["Mn", "4c", 0.25, 0.25, 0.25], ["Pt", "4b", 0.5, 0.5, 0.5], ["Ga", "4d", 0.75, 0.75, 0.75]], "relaxed_in": "r²SCAN", "starting_structure": "a calculated one from the Alexandria database"}, "values": {"log_moment_slope_with_log_volume": 0.85, "hydrostatic_bulk_modulus_GPa": 125}, "ground_state": {"method": "r²SCAN", "program": "dft", "energy_above_hull_meV_per_atom": 45, "magnetic_order": "ferrimagnetic"}, "notes_on_the_results": {"notes": ["With 2% less and more volume (steps of 0.02 in ln V), and the shape and atoms relaxed, in the same magnetic order, the pressure changes by +2.60 and −2.41 GPa, which is a bulk modulus of 125 GPa.", "The integral of the spin density's size, which is 1.97 μB per atom, changes by −1.81% when squeezed and by +1.61% when stretched, so d ln m/d ln V is 0.85. The net moment changes by +0.100 and −0.092 μB per formula unit.", "Its elastic constants didn't settle whether the structure is mechanically stable, and these results are for it with its symmetry kept."]}, "run_times": {"this_property": ["r²SCAN relaxation in a fixed cell, 3 runs (4 atoms, 15×15×15 k-mesh, spin-polarised, 1 step): 11 to 15 s each on 16 vCPUs (Intel Xeon), summing to 39 s."]}}